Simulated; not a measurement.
{"formula": "KNaAgF6", "space_group": "C2", "property": "orbital make-up of the electronic states", "method": {"name": "r²SCAN, with Löwdin's projections of the states", "program": "our DFT code", "known_error": "In our tests on 61 crystals, our DFT code and VASP agreed within 0.05 eV on a centre and 1 point on a share nine times in ten, but another choice of orbitals often changes a share by 10 to 60% of itself, and typically moves a centre by 0.1 eV, or by 0.3 for an early metal's d and 0.7 for a metal's p."}, "notes": ["Our DFT code projects the states on free atoms' orbitals, made orthogonal by Löwdin's method, and our own script averages over energy, so counts and shares are approximate.", "A shell's centre is the mean energy of the middle 80% of its filled states, over all its element's atoms, and its marks are the means around their 10% and 90% points. Its count includes its share of the bonds, so a formally empty shell has one too.", "What a shell has below the lowest energy that is counted, as in the 2s bands of N, O and F, is left out, so its count can be short.", "Energies are from the valence-band top, and states are counted down to −12 eV, or −17 for K 3p. A shell may have gaps between its marks, so its centre is a mean and needn't be a level. Weight in a distant band can pull a mark far out, and the centre too.", "The shares of the highest filled and the lowest empty state are means over any states that are degenerate with them. Those within 0.3 eV can differ, since a flatter band nearby can outweigh that state.", "The rest of the states lies in shells that aren't named, such as most elements' outer s, or in no orbital, as between the atoms. Most metals' empty p shells aren't projected on, so their neighbours' counts and shares take in part of that weight.", "The remaining notes are on the crystal's structure and ground state.", "r²SCAN can choose the wrong magnetic order, or give one to a crystal that really has none."], "caution": "The crystal's structure or ground state is in some doubt; see the notes after the results.", "values": {"filled_shells": {"K 3p": {"electrons_per_atom": 6.0, "centre_eV": -10.13, "lower_mark_eV": -10.2, "upper_mark_eV": -10.1}, "Ag 4d": {"electrons_per_atom": 8.6, "centre_eV": -4.91, "lower_mark_eV": -6.6, "upper_mark_eV": -1.4}, "F 2p": {"electrons_per_atom": 5.6, "centre_eV": -2.4, "lower_mark_eV": -4.8, "upper_mark_eV": -1.3}}, "shares_within_0.3_eV_of_the_valence_band_top_percent": {"F 2p": 64, "Ag 4d": 33, "the rest": 2}, "shares_within_0.3_eV_of_the_conduction_band_bottom_percent": {"F 2p": 58, "Ag 4d": 39, "the rest": 3}, "shares_of_the_highest_filled_state_percent": {"F 2p": 65, "Ag 4d": 33, "the rest": 2}, "shares_of_the_lowest_empty_state_percent": {"F 2p": 58, "Ag 4d": 39, "the rest": 3}, "other_spins_edge_below_the_valence_band_top_eV": 0.97, "other_spins_edge_above_the_conduction_band_bottom_eV": 0.33, "top_and_bottom_have_opposite_spins": false}, "structure": {"cell": {"a": 5.839, "b": 9.609, "c": 5.521, "beta": 90.99}, "sites": [["K", "2a", 0, 0, 0], ["Na", "2b", 0, 0.6764, 0.5], ["Ag", "2b", 0, 0.3342, 0.5], ["F", "4c", 0.1388, 0.4793, 0.693], ["F", "4c", 0.1516, 0.1934, 0.6927], ["F", "4c", 0.2112, 0.8254, 0.7196]], "relaxed_in": "r²SCAN", "starting_structure": "a calculated one from the Alexandria database"}, "ground_state": {"method": "r²SCAN", "program": "our DFT code", "energy_above_hull_meV_per_atom": 25, "magnetic_order": "ferromagnetic", "kind_of_order_is_decided_in_this_method": false}, "notes_on_the_results": {"notes": ["The highest energy at which K 3p holds most of the states is −10.07 eV, and the next band begins 3.15 eV above that.", "The remaining notes are on the crystal's structure and ground state.", "The magnetic order is undecided, since the lowest states are too close to rank with confidence.", "Without a U, the gap in r²SCAN of a compound with moments on an open d shell can be several times too narrow."]}, "run_times": {"this_property": ["Our DFT code, r²SCAN single point with density of states (9 atoms, 6×6×6 k-mesh, 1,210-point k-mesh for the density of states, spin-polarised): 79 s on 16 vCPUs (Intel Xeon)."]}}